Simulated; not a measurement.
{"formula": "Sc5ZrAu6", "space_group": "Immm", "property": "orbital make-up of the electronic states", "method": {"name": "r²SCAN, with Löwdin's projections of the states", "program": "our DFT code", "known_error": "In our tests on 61 crystals, our DFT code and VASP agreed within 0.05 eV on a centre and 1 point on a share nine times in ten, but another choice of orbitals often changes a share by 10 to 60% of itself, and typically moves a centre by 0.1 eV, or by 0.3 for an early metal's d and 0.7 for a metal's p."}, "notes": ["Our DFT code projects the states on free atoms' orbitals, made orthogonal by Löwdin's method, and our own script averages over energy, so counts and shares are approximate.", "A shell's centre is the mean energy of the middle 80% of its filled states, over all its element's atoms, and its marks are the means around their 10% and 90% points. Its count includes its share of the bonds, so a formally empty shell has one too.", "Energies are from the Fermi level, and states are counted down to −12 eV, or −17 for Sc 3d and Zr 4d. A shell may have gaps between its marks, so its centre is a mean and needn't be a level. Weight in a distant band can pull a mark far out, and the centre too.", "Densities of states are of both spins, and are converged to about 5%, except beside narrow peaks and in dips. Those at the Fermi level are averaged over about 0.1 eV, so beside a steep edge they take in its tail.", "The rest of the states lies in shells that aren't named, such as most elements' outer s, or in no orbital, as between the atoms. Most metals' empty p shells aren't projected on, so their neighbours' counts and shares take in part of that weight.", "The d shell of Sc is wide enough to take in part of the neighbours' states, so its weight in the filled states and at the Fermi level can be too high.", "These states are calculated without spin–orbit coupling, which would split Au 5d.", "The remaining notes are on the crystal's structure and ground state.", "r²SCAN can give a metal moments that are too large, or that the real one lacks, and can choose the wrong order."], "caution": "The crystal's structure or ground state is in some doubt; see the notes after the results.", "values": {"filled_shells": {"Sc 3d": {"electrons_per_atom": 1.9, "centre_eV": -2.39, "lower_mark_eV": -5.9, "upper_mark_eV": -0.2}, "Zr 4d": {"electrons_per_atom": 3.2, "centre_eV": -1.85, "lower_mark_eV": -5.6, "upper_mark_eV": -0.2}, "Au 5d": {"electrons_per_atom": 9.6, "centre_eV": -5.17, "lower_mark_eV": -6.0, "upper_mark_eV": -4.0}}, "states_at_the_fermi_level_per_eV_per_atom": 0.67, "mean_states_per_eV_per_atom_in_ranges_from_the_fermi_level": {"−1.5 to 0 eV": 0.62, "−0.3 to 0 eV": 0.74, "0 to 0.3 eV": 0.65, "0 to 1.5 eV": 0.93}, "shares_at_the_fermi_level_percent": {"Sc 3d": 49, "Zr 4d": 18, "Au 5d": 6, "the rest": 27}, "states_at_the_fermi_level_per_eV_per_atom_of_its_element": {"Sc 3d": 0.79, "Zr 4d": 1.44, "Au 5d": 0.085}}, "structure": {"cell": {"a": 4.735, "b": 7.024, "c": 14.01}, "sites": [["Sc", "2a", 0, 0, 0], ["Sc", "4i", 0, 0, 0.3462], ["Sc", "4j", 0.5, 0, 0.1749], ["Zr", "2d", 0.5, 0, 0.5], ["Au", "4h", 0, 0.2815, 0.5], ["Au", "8l", 0, 0.2306, 0.1698]], "relaxed_in": "r²SCAN", "starting_structure": "a calculated one from the Alexandria database"}, "ground_state": {"method": "r²SCAN", "program": "our DFT code", "energy_above_hull_meV_per_atom": 25, "magnetic_order": "antiferromagnetic", "kind_of_order_is_decided_in_this_method": false}, "notes_on_the_results": {"notes": ["Within 1.5 eV of the Fermi level the density of states, per eV and atom and averaged over about 0.1 eV, is highest (1.25) at the upper end of that range. Within 1.5 eV of the Fermi level it is lowest (0.30) at the lower end of that range.", "The remaining notes are on the crystal's structure and ground state.", "The magnetic order is undecided, since the lowest states are too close to rank with confidence."]}, "run_times": {"this_property": ["Our DFT code, r²SCAN single point with density of states (24 atoms, 8×8×8 k-mesh, 15×15×15 k-mesh for the density of states, spin-polarised): 14 min on 16 vCPUs (AMD EPYC)."]}}